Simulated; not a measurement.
{"formula": "AuBr", "space_group": "P4_2/ncm", "property": "lattice thermal conductivity", "of": {"temperature_K": 600}, "method": {"name": "the phonons' Boltzmann equation with three-phonon, four-phonon and isotope scattering, and wave-like tunnelling between branches, on forces from r²SCAN+rVV10", "program": "The DFT code, phono3py 4.13 and FourPhonon 1.3, with our own scripts for the force constants", "known_error": "In our tests near 300 K, some in PBEsol, crystals that were too anharmonic for this method or had imaginary modes came out at 0.3 to 4 times the measured value."}, "notes": ["Wavevectors q are in the reciprocal axes of the conventional cell.", "The values leave out spin–orbit coupling.", "The remaining notes are on the crystal's structure and ground state.", "In our tests on compounds of Rh, Ir, Pd, Pt or Au with oxygen or a halogen, the gap in r²SCAN+rVV10 was typically 30 to 50% narrower than HSE06's, which may itself be too wide."], "caution": "Some of these results are doubtful; see the notes after them.", "structure": {"origin_choice": 2, "cell": {"a": 4.156, "c": 12.6}, "sites": [["Au", "4c", 0, 0, 0.5], ["Br", "4e", 0.25, 0.25, 0.1584]], "relaxed_in": "r²SCAN+rVV10", "starting_structure": "a measured one from the Crystallography Open Database"}, "values": {"conductivity_W_per_m_K": null}, "ground_state": {"method": "r²SCAN+rVV10", "program": "dft", "energy_above_hull_meV_per_atom": 8, "magnetic_order": "none"}, "notes_on_the_results": {"notes": ["The conductivity isn't settled, since in displacements as large as thermal motion's at 600 K the cubic forces are 37.9% of the harmonic ones, and we trust force constants of the lattice at rest only up to 30%. The fitted force constants give no imaginary phonon.", "Its phonons' widths are on average 14.3% of their frequencies, where we trust this perturbation theory only up to 8%. Without four-phonon scattering, whose calculated rates are unsure once they are so high, the mean width would be 6.3%. Much of the heat would pass by tunnelling between modes, which this method overestimates in a crystal of weakly bound layers, chains or molecules. The solution itself came to 0.39 W/(m K), as a mean over directions. That and the figures below may be far off, and count as no values. In our tests, crystals that were too anharmonic mostly came out at 0.4 to 0.9 times their measured conductivities, but CuI at 4 times. The force constants were fitted to the forces in 90 randomly displaced supercells, with Born charges found by perturbation theory with r²SCAN.", "By direction, the solution came to 0.48 W/(m K) in the plane of a and b, and 0.22 along c. The lowest isn't settled, since much of it is tunnelling between modes, which this method overestimates across weakly bound layers or chains.", "The heat capacity is 1.51 MJ/(m³ K). In displacements as large as classical thermal motion's, the cubic forces are 38% of the harmonic ones. The strongest bonds set that figure, which says little of a loosely held atom. Over all the modes, most of which carry little heat, the phonons' widths are on average 14.3% of their frequencies, and would be 6.3% without four-phonon scattering. Four-phonon collisions make 38% of the scattering of those that carry the heat.", "Half of the heat is carried by phonons below 35 cm⁻¹, and nine tenths below 166, in a spectrum that reaches 244 and whose widest gap runs from 95 to 125. Half is carried by free paths of over 1.6 nm, in modes that hold 7.8% of the heat capacity. Half is carried by phonons that are faster than 1.0 km/s, and half by those that live longer than 1.4 ps. These medians follow whichever modes still carry the heat, so more scattering can raise them.", "By frequency, in steps of 20 cm⁻¹ from zero, the shares of the heat are 26, 28, 15, 10, 3, 0, 2, 5, 5 and 2%, with 5% above 200. By branch, counted from the lowest at each wavevector, the first 6 carry 16, 12, 13, 6, 6 and 9%, and the other 18 together 38%.", "These are the 8 modes with the largest shares of the heat on this mesh of 1,445 wavevectors, each with its number of equivalent wavevectors, its frequency, speed and lifetime, and their joint share: branch 3 at q = (1/17, 0, 1/5), ×8, 13 cm⁻¹, 1.8 km/s, 10 ps, 1.9%; branch 3 at q = (0, 0, 1/5), ×2, 9 cm⁻¹, 1.6 km/s, 35 ps, 1.6%; branch 3 at q = (1/17, 0, 0), ×4, 9 cm⁻¹, 1.9 km/s, 12 ps, 1.4%; branch 1 at q = (1/17, 0, 0), ×4, 5 cm⁻¹, 1.1 km/s, 37 ps, 1.3%; branch 1 at q = (1/17, 1/17, 1/5), ×8, 7 cm⁻¹, 1.00 km/s, 24 ps, 1.2%; branch 1 at q = (0, 0, 1/5), ×2, 6 cm⁻¹, 1.1 km/s, 38 ps, 0.8%; branch 2 at q = (0, 0, 1/5), ×2, 6 cm⁻¹, 1.1 km/s, 38 ps, 0.8%; branch 1 at q = (1/17, 1/17, 0), ×4, 4 cm⁻¹, 0.68 km/s, 66 ps, 0.8%. The modes nearest Γ also stand for the longer waves that the mesh misses, so their shares, and those of the lowest frequencies, depend on the mesh. The four-phonon rates are sampled at random, so the lifetime and share of a mode that is scattered mostly that way can be far off.", "It would be 86% higher without four-phonon scattering, the same with one isotope of each element, and 4% lower by relaxation times, which treat every collision as resisting the flow. The rise without four-phonon scattering is more than those collisions' share suggests, partly since it rests on modes with little other scattering, which are sampled coarsely. Tunnelling between modes gives 26% of it, or 0.10 W/(m K), which is left out of the shares of the heat above. Our own correction for the longest sound waves, which phono3py's mesh samples poorly, gives 4% of the conductivity. In grains of 100 nm, whose walls scatter every phonon, it is 0.38 W/(m K), or 97% as much. That includes 0.10 W/(m K) of tunnelling, which was calculated again with the walls' scattering added to the modes' widths. Of the heat in those grains, tunnelling aside, half is carried below 36 cm⁻¹ and nine tenths below 169, and the lowest three branches carry 38%. Tunnelling isn't calculated again for the mean values without four-phonon scattering and with one isotope of each element, but is held at 0.10 W/(m K).", "By the fitted force constants, the lowest optical mode at Γ is 21 cm⁻¹, moving the atoms mostly perpendicular to c, with 83% of its kinetic energy on Au and 17% on Br; and the lowest mode of the waves that double the cell, at Z, is 13 cm⁻¹, moving the atoms mostly perpendicular to c, with 70% of its kinetic energy on Au and 30% on Br. Under 40 cm⁻¹ the fit can be off by tens of cm⁻¹, and can hide a weak instability. A mode can be low because its atoms are heavy, so these shares needn't show which atom is held most loosely.", "At 600 K its phonons are strongly damped. Heat then also shifts their frequencies, which is left out, and can change the value by a third or more.", "A separate calculation of its harmonic spectrum, by frozen waves, found no imaginary mode at its own wavevectors.", "The remaining notes are on the crystal's structure and ground state.", "An estimate puts this formula's other structure higher. It rests on a stored DFT result in the DFT code's r²SCAN+D4, shifted by a fit to the scale of the DFT code's r²SCAN+rVV10. Only the shift depends on a structure that a learned potential relaxed."]}, "run_times": {"this_property": ["Drawing of randomly displaced supercells: 2 s on 4 vCPUs (Intel Xeon).", "r²SCAN+rVV10 single point, 94 runs: from 6 s (32 atoms, 2×2×2 k-mesh) to 25 s (32 atoms, 8 k-points) on 16 vCPUs, summing to 18 min.", "r²SCAN DFPT permittivity and Born charges with their ground state (8 atoms, 100 k-points, further k-points of its own for the field's response): 18 s on 16 vCPUs (AMD EPYC).", "phono3py and FourPhonon, phonon Boltzmann transport with three-phonon scattering and randomly sampled four-phonon processes, after a fit of force constants to given forces (8 atoms, 1,445 three-phonon q-points): 2.8 min on 16 vCPUs (Intel Xeon).", "Together these used 5.6 vCPU-hours."]}}